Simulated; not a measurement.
{"formula": "Pb2PaMoO6", "space_group": "C2/m", "property": "orbital make-up of the electronic states", "method": {"name": "r²SCAN+U (U = 2.7 eV on Mo), with Löwdin's projections of the states", "program": "our DFT code", "known_error": "In our tests on eleven compounds of Cr to Ni, VASP's U, which acts on other orbitals than our DFT code's, gave the d states 1 to 9 points more of the valence edge, in one made the lowest empty state another band's, and moved the d states' centre up by up to 0.4 eV and the anion's p down by up to 0.6 in the five where those were compared, while another choice of orbitals often changes a share by 10 to 60% of itself."}, "notes": ["Our DFT code projects the states on free atoms' orbitals, made orthogonal by Löwdin's method, and our own script averages over energy, so counts and shares are approximate.", "A shell's centre is the mean energy of the middle 80% of its filled states, over all its element's atoms, and its marks are the means around their 10% and 90% points. Its count includes its share of the bonds, so a formally empty shell has one too.", "What a shell has below the lowest energy that is counted, as in the 2s bands of N, O and F, is left out, so its count can be short.", "Energies are from the valence-band top, and states are counted down to −12 eV, or −17 for Pb 6s. A shell may have gaps between its marks, so its centre is a mean and needn't be a level. Weight in a distant band can pull a mark far out, and the centre too.", "The U lowers the filled states of the shell that it acts on and raises the empty ones, so these figures depend on its size.", "In reality the 5f states of Pa are much changed by spin–orbit coupling and by correlation, which are left out, so their figures are only a rough guide.", "The shares of the highest filled and the lowest empty state are means over any states that are degenerate with them. Those within 0.3 eV can differ, since a flatter band nearby can outweigh that state.", "The rest of the states lies in shells that aren't named, such as most elements' outer s, or in no orbital, as between the atoms. Most metals' empty p shells aren't projected on, so their neighbours' counts and shares take in part of that weight.", "The d shell of Pa is wide enough to take in part of the neighbours' states, so its weight in the filled states can be too high.", "These states are calculated without spin–orbit coupling, which would split Pb 6p, and could mix or swap the make-up of the band edges.", "The remaining notes are on the crystal's structure and ground state.", "Few compounds of Pa have been made, so a missing competing phase is likelier than usual.", "The ground state's two gaps alone don't show whether spin–orbit coupling has inverted the bands.", "The gap in r²SCAN+U may be too narrow, but a U on Mo or W can also open a gap in a crystal that is really a metal.", "r²SCAN+U can choose the wrong magnetic order, or give one to a crystal that really has none."], "structure": {"cell": {"a": 10.164, "b": 5.921, "c": 6.115, "beta": 125.61}, "sites": [["Pb", "4i", 0.2454, 0, 0.7087], ["Pa", "2a", 0, 0, 0], ["Mo", "2d", 0, 0.5, 0.5], ["O", "4i", 0.2497, 0, 0.1717], ["O", "8j", 0.0576, 0.2547, 0.3113]], "relaxed_in": "r²SCAN+U (U = 2.7 eV on Mo)", "starting_structure": "a calculated one from the Alexandria database"}, "values": {"filled_shells": {"Pb 6s": {"electrons_per_atom": 1.8, "centre_eV": -6.94, "lower_mark_eV": -8.7, "upper_mark_eV": -2.1}, "Pb 6p": {"electrons_per_atom": 0.9, "centre_eV": -4.24, "lower_mark_eV": -5.6, "upper_mark_eV": -2.1}, "Pa 6d": {"electrons_per_atom": 1.7, "centre_eV": -4.93, "lower_mark_eV": -8.1, "upper_mark_eV": -2.6}, "Pa 5f": {"electrons_per_atom": 1.6, "centre_eV": -3.21, "lower_mark_eV": -4.9, "upper_mark_eV": -1.4}, "Mo 4d": {"electrons_per_atom": 4.0, "centre_eV": -2.71, "lower_mark_eV": -5.6, "upper_mark_eV": -0.3}, "O 2p": {"electrons_per_atom": 4.8, "centre_eV": -3.58, "lower_mark_eV": -5.5, "upper_mark_eV": -2.0}}, "shares_within_0.3_eV_of_the_valence_band_top_percent": {"Mo 4d": 52, "O 2p": 37, "Pa 5f": 5, "Pb 6p": 2, "Pa 6d": 1, "Pb 6s": 1, "the rest": 2}, "shares_within_0.3_eV_of_the_conduction_band_bottom_percent": {"Pb 6p": 69, "Pa 5f": 5, "O 2p": 5, "Pa 6d": 3, "Mo 4d": 2, "the rest": 15}, "shares_of_the_highest_filled_state_percent": {"Mo 4d": 53, "O 2p": 42, "Pa 6d": 1, "Pb 6s": 1, "Pb 6p": 1, "the rest": 2}, "shares_of_the_lowest_empty_state_percent": {"Pb 6p": 73, "Pa 6d": 4, "Mo 4d": 3, "O 2p": 3, "the rest": 18}}, "ground_state": {"method": "r²SCAN+U", "program": "our DFT code", "energy_above_hull_meV_per_atom": 39, "magnetic_order": "antiferromagnetic"}, "run_times": {"this_property": ["Our DFT code, r²SCAN+U single point with density of states (20 atoms, 75 k-points, 700-point k-mesh for the density of states, spin-polarised): 17 min on 16 vCPUs (AMD EPYC)."]}}